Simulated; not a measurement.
{"formula": "AgPtTeO6", "space_group": "C2/c", "property": "effective masses", "method": {"name": "r²SCAN without spin–orbit coupling or phonons, as the bare bands' conductivity masses, averaged over each edge's carriers at 300 K", "program": "The DFT code and BoltzTraP2 26.3.1", "known_error": "We have no test on magnets, whose masses depend strongly on the functional."}, "notes": ["A carrier's mass is the harmonic mean over directions.", "The distance to the next band is the least at one k-point, among the states within 0.1 eV of the edge.", "The moments are held in their order, which a real crystal may have lost at 300 K. Another order, even of nearly the same energy, can halve or double a heavy mass.", "Coordinates of k are in the reciprocal axes of the conventional cell.", "The remaining notes are on the crystal's structure and ground state.", "r²SCAN can choose the wrong magnetic order, or give one to a crystal that really has none."], "caution": "Some of these results are doubtful; see the notes after them.", "values": {"electron_mass_mₑ": 1.5, "electron_masses_by_direction_mₑ": {"at 27° from [101]": 0.78, "along b": 1.7, "at 5° from [10−1]": 7.5}, "electron_density_of_states_mass_mₑ": 2.0, "effective_density_of_conduction_states_at_300_K_per_cm3": 7.1e+19, "conduction_bottom_at": "zone-boundary point k = (0, 1, 0.5)", "distance_to_the_next_conduction_band_of_its_spin_eV": 2.31, "hole_mass_mₑ": 2.0, "hole_masses_by_direction_mₑ": {"at 17° from [101]": 1.6, "along b": 2.0, "at 16° from [10−1]": 2.4}, "hole_density_of_states_mass_mₑ": 4.2, "effective_density_of_valence_states_at_300_K_per_cm3": 2.1e+20, "valence_top_at": "near k = (0.22, 0.45, −0.13)", "distance_to_the_next_valence_band_of_its_spin_eV": 0.14}, "structure": {"cell": {"a": 5.298, "b": 8.891, "c": 9.653, "beta": 95.99}, "sites": [["Ag", "4a", 0, 0, 0], ["Pt", "4e", 0, 0.3301, 0.25], ["Te", "4e", 0, 0.6638, 0.25], ["O", "8f", 0.118, 0.4991, 0.6407], ["O", "8f", 0.1608, 0.1855, 0.6392], ["O", "8f", 0.1728, 0.1797, 0.1353]], "relaxed_in": "r²SCAN", "starting_structure": "a calculated one from the Alexandria database"}, "ground_state": {"method": "r²SCAN", "program": "dft", "energy_above_hull_meV_per_atom": 0, "magnetic_order": "antiferromagnetic"}, "notes_on_the_results": {"notes": ["The valence band comes within 0.02 eV of its top at a point near k = (0.23, 0.46, −0.14) too.", "HSE06 puts the conduction bottom at zone-boundary point k = (0.5, 0.5, −0.5), so the electrons' masses may differ from these.", "HSE06 puts the valence top near k = (0.24, 0.56, −0.21), so the holes' masses may differ from these.", "The gap of these bands, 0.11 eV, is well under HSE06's, 1.28, so their edges may be other states than the real ones, or have other shapes.", "The remaining notes are on the crystal's structure and ground state.", "The crystal's relaxation began in space group P-31c with 18 atoms in the primitive cell, and didn't keep that symmetry.", "Without a U, the gap in r²SCAN of a compound with moments on an open d shell can be several times too narrow."]}, "run_times": {"this_property": ["r²SCAN single point with band energies, 6 runs (18 atoms, 180 k-points, spin-polarised): from 21 s (bands at 1 k-point) to 67 s (bands at 298 k-points) on 16 vCPUs (AMD EPYC), summing to 4.4 min.", "BoltzTraP2, band interpolation and Boltzmann transport (18 atoms, 10 bands, 659 irreducible k-points): 13 s on 4 vCPUs (AMD EPYC).", "Together these used 71 vCPU-minutes."]}}